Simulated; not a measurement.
{"series": "Exchange of hydroxide, oxide or water for C₆H₆O₂, to give Mo(VI) with n × catecholate, at a net charge of −2", "what_changes": "the number of ligands, n", "about": "These values are gathered from the members' own records, and the series may have further members that aren't given here. A pair of members is compared in the methods that have both. The methods disagree on it if two put it in opposite orders, each by more than any stated margin, and it's otherwise too close to tell if one is within that margin. Signs are counted likewise. A percentage is null where the mean size is within the margin. Agreement between methods doesn't show that they're right.", "quantities": [{"quantity": "log₁₀ K of exchange, with 12 outer waters", "methods_and_checks": ["Single points in def2-TZVPD and SMD water, with any CCSD(T) in a local approximation (DLPNO) and near its basis limit, on B3LYP-D4's structures and vibrations of the lowest forms that a learned potential proposed, at 25 °C. Any CCSD(T) has ωB97M-V's outer waters. All methods share their arrangements, which scatter by about 6 kJ/mol a solute, so small differences between members may be chance. We found too few measured constants of this sort to check it. As a rough guide, this is the check of our binding constants. Against 553 binding constants that were measured, or follow from measured constants, ωB97M-V's values with 12 outer waters were 2.5 powers of ten off on average (50% of their mean size), with a mean error of +1.8.", {"for": ["n = 1"], "about": "The local approximation can err more for a metal's oxo ions than for other species. On seven such reactions it was within 0.04 eV of canonical CCSD(T) for four, and off by 1.0, 2.2 and 2.3 powers of ten for the rest, the last being for HMnO₄'s pKa with no outer waters, which it puts at −2.0 against the canonical −4.3 (about 50% off)."}], "members": [{"member": "n = 1", "note": "[MoO₄]²⁻ + C₆H₆O₂ ⇌ [MoO₃(C₆H₄O₂)]²⁻ + H₂O.", "ωB97M-V": -0.5, "PBE0-D3(BJ)": -1.5, "r²SCAN-D4": -0.6}, {"member": "n = 2", "note": "[MoO₃(C₆H₄O₂)]²⁻ + C₆H₆O₂ ⇌ [MoO₂(C₆H₄O₂)₂]²⁻ + H₂O.", "ωB97M-V": 5.5, "PBE0-D3(BJ)": 5.6, "r²SCAN-D4": 7.9}]}, {"quantity": "log₁₀ K of exchange, with no outer waters", "methods_and_checks": ["Single points in def2-TZVPD and SMD water, with any CCSD(T) in a local approximation (DLPNO) and near its basis limit, on B3LYP-D4's structures and vibrations of the lowest forms that a learned potential proposed, at 25 °C. Each species' form was chosen by ωB97M-V, allowing for outer waters, and so needn't be its lowest without them, or in another method. We found too few measured constants of this sort to check it. As a rough guide, this is the check of our binding constants. Against 553 binding constants that were measured, or follow from measured constants, ωB97M-V's values with no outer waters were 9.3 powers of ten off on average (185% of their mean size), with a mean error of +9.3.", {"for": ["n = 1"], "about": "The local approximation can err more for a metal's oxo ions than for other species. On seven such reactions it was within 0.04 eV of canonical CCSD(T) for four, and off by 1.0, 2.2 and 2.3 powers of ten for the rest, the last being for HMnO₄'s pKa with no outer waters, which it puts at −2.0 against the canonical −4.3 (about 50% off)."}], "members": [{"member": "n = 1", "note": "[MoO₄]²⁻ + C₆H₆O₂ ⇌ [MoO₃(C₆H₄O₂)]²⁻ + H₂O.", "ωB97M-V": 1.6, "PBE0-D3(BJ)": 1.9, "r²SCAN-D4": 3.3, "LC-ωPBE-D3(BJ)": 1.8}, {"member": "n = 2", "note": "[MoO₃(C₆H₄O₂)]²⁻ + C₆H₆O₂ ⇌ [MoO₂(C₆H₄O₂)₂]²⁻ + H₂O.", "ωB97M-V": 3.2, "PBE0-D3(BJ)": 3.1, "r²SCAN-D4": 5.2, "LC-ωPBE-D3(BJ)": 2.8}]}, {"quantity": "the product's shortest bond from the centre to that ligand, in Å", "methods_and_checks": ["B3LYP-D4 in C-PCM water, with no outer waters. Each species' form was chosen by ωB97M-V, allowing for outer waters, and so needn't be its lowest without them, or in another method."], "members": [{"member": "n = 1", "note": "In [MoO₃(C₆H₄O₂)]²⁻.", "B3LYP-D4": 2.066}, {"member": "n = 2", "note": "In [MoO₂(C₆H₄O₂)₂]²⁻.", "B3LYP-D4": 2.003}]}]}